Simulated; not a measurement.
{"formula": "Ba5Ru2O9(O2)", "space_group": "C2/c", "property": "surface energy and band edges", "of": {"face": "(0 1 0)", "termination": "Ba (out of Ba3Ru2), with O at 0.20 Å, 4 O at 0.94 Å, Ba2Ru2 (out of Ba3Ru2) at 1.74 Å and 2 O at 2.47 Å beneath it as cut"}, "method": {"name": "r²SCAN on a slab, with HSE06 for the band edges that are marked so", "program": "dft", "known_error": "Magnets with a gap are untested, and on ten faces of other crystals ionisation energies were on average 0.8 eV too low in r²SCAN and 0.4 eV off in HSE06, and up to 1.7 and 1.1 too low."}, "notes": ["The slab was started in the crystal's magnetic order, and no other was tried at the face.", "The moments are sizes, for each element's outermost atoms, however deep those lie. Each is within a sphere whose radius is about 0.4 of its atom's shortest bond, so a change in that bond at the face changes the value by that alone.", "The cut isn't flat, but goes round some atoms.", "The cut breaks 29.6 Ba–O (2.59 to 3.15 Å) bonds per nm², for the two new faces together.", "The slab's atoms weren't shaken in DFT, so any distortion that orders the orbitals at the face may have been missed. In our tests with a U on six faces whose ions have a choice of orbitals, shaking lowered two surface energies, by 12 and 23%.", "The slab is bare and stoichiometric. A learned potential (PET-OMat) chose its cut and starting positions, from which r²SCAN relaxed it, with its middle held. A reconstruction may have been missed.", "The remaining notes are on the crystal's structure and ground state.", "r²SCAN can choose the wrong magnetic order, or give one to a crystal that really has none."], "caution": "The crystal's structure or ground state is in some doubt; see the notes after the results.", "structure": {"cell": {"a": 5.981, "b": 10.311, "c": 18.094, "beta": 91}, "sites": [["Ba", "4e", 0, 0.1645, 0.25], ["Ba", "8f", 0.001, 0.4995, 0.1387], ["Ba", "8f", 0.0061, 0.165, 0.4833], ["Ru", "8f", 0.0051, 0.1677, 0.6739], ["O", "4e", 0, 0.6837, 0.25], ["O", "8f", 0.0091, 0.011, 0.6206], ["O", "8f", 0.1073, 0.4637, 0.5001], ["O", "8f", 0.2209, 0.2435, 0.8872], ["O", "8f", 0.2214, 0.0955, 0.7526], ["O", "8f", 0.2413, 0.2445, 0.6219]], "relaxed_in": "r²SCAN", "starting_structure": "a calculated one from the Alexandria database", "slab": {"atoms": 216, "thickness_A": 15.5, "surface_cell": {"a": 11.96, "b": 18.09, "gamma": 91.0}}}, "values": {"surface_energy_J_per_m2": 0.79, "ionisation_energy_eV": 3.34, "electron_affinity_eV": 1.88, "ionisation_energy_hse06_eV": 4.25, "electron_affinity_hse06_eV": 1.53, "gap_at_face_eV": 1.46, "tensile_surface_stress_averaged_over_directions_N_per_m": 0.3, "outer_atoms_move_out_from_slab_middle_A": {"Ba": -0.34}, "moment_within_spheres_of_topmost_atoms_μB": {"Ru": 1.37}, "their_moment_within_spheres_in_the_crystal_μB": {"Ru": 1.42}}, "ground_state": {"method": "r²SCAN", "program": "dft", "energy_above_hull_meV_per_atom": 0, "magnetic_order": "antiferromagnetic"}, "notes_on_the_results": {"notes": ["The remaining notes are on the crystal's structure and ground state.", "Without a U, the gap in r²SCAN of a compound with moments on an open d shell can be several times too narrow.", "The ground state leaves out spin–orbit coupling, which is strong on Ru, and can change or remove the moments, and with them the order and any gap."]}, "run_times": {"this_property": ["The learned potential PET-OMat, first guess at the structure, which DFT may not use (72 atoms): 15 s on 4 vCPUs (AMD EPYC).", "The learned potential PET-OMat, screening and relaxations of candidate slabs, 5 runs: from 9 s (at most 96 atoms) to 8.3 min (at most 200 atoms, 4 faces) on 16 vCPUs (AMD EPYC), summing to 20 min.", "r²SCAN relaxation in a fixed cell, 7 runs (spin-polarised, cell with vacuum): from 97 s (72 atoms, 3 k-points, 8 steps) to 4.7 min (216 atoms, 2 k-points, 6 steps) on 16 vCPUs (AMD EPYC), summing to 21 min.", "r²SCAN single point, 14 runs (spin-polarised): from 38 s (72 atoms, 20 k-points) to 6.0 min (216 atoms, 4 k-points, cell with vacuum) on 16 vCPUs (AMD EPYC), summing to 32 min.", "r²SCAN single point with band energies, 4 runs (spin-polarised): from 17 s (72 atoms, 6 k-points, bands at 1 k-point) to 14 min (144 atoms, 8 k-points, bands at 14 k-points, cell with vacuum) on 16 vCPUs (AMD EPYC), summing to 38 min.", "HSE06 single point with band energies (72 atoms, 6 k-points, bands at 3 k-points, spin-polarised): 2.2 min on 32 vCPUs (AMD EPYC).", "HSE06 single point, 3 runs (spin-polarised, cell with vacuum): from 5.2 min (72 atoms, 3 k-points) to 15 min (144 atoms, 2 k-points) on 16 vCPUs (AMD EPYC), summing to 26 min.", "Together these used 38 vCPU-hours.", "These runs were for 4 cuts of its faces together."]}}